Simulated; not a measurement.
{"title": "Next cycle's ligand exchange, on α-cristobalite SiO₂(101) with 4.9 single silanols per nm²: first SnCl₄ binds at O–H and loses Cl as HCl; then H₂O replaces the grafted group's Cl with OH, releasing HCl (three times); and in this step SiMe₃(NMe₂) binds at the grafted group's O–H and loses NMe₂ as HNMe₂", "sort": "next cycle's ligand exchange", "process": "Steps of this sort occur in an inhibitor's adsorption for area-selective deposition. These molecules and this surface are one of many combinations that were calculated for comparison, and need not be a working process.", "equation": "Sn–O–H* + SiMe₃(NMe₂) → Sn–O–SiMe₃* + HNMe₂", "notation": "A star marks what is bound to the surface. The atoms before a grafted atom count the surface's hydrogens that its ligands have taken, and it may be bonded to more. Me is methyl and NMe₂ is dimethylamido.", "surface": "α-cristobalite SiO₂(101) with 4.9 single silanols per nm², carrying the product of O–H* + SnCl₄ → O–SnCl₃* + HCl, and then of O–SnCl₃* + H₂O → O–SnCl₂(OH)* + HCl, and then of O–SnCl₂(OH)* + H₂O → O–SnCl(OH)₂* + HCl, and then of O–SnCl(OH)₂* + H₂O → O–Sn(OH)₃* + HCl. As first prepared, its Sn atom was bonded to one O and one OH of the face's own", "molecules": ["SnCl₄, tin tetrachloride", "H₂O, water", "SiMe₃(NMe₂), (dimethylamino)trimethylsilane (DMATMS)", "HNMe₂, dimethylamine"], "series": [{"series": "on α-cristobalite SiO₂(101) with 4.9 single silanols per nm²: first SnCl₄ binds at O–H and loses Cl as HCl; then H₂O replaces the grafted group's Cl with OH, releasing HCl (three times); and in this step a precursor of Si binds at the grafted group's O–H and loses NMe₂ as HNMe₂", "what_changes": "the rest of the precursor", "here": "SiMe₃(NMe₂)"}, {"series": "on α-cristobalite SiO₂(101) with 4.9 single silanols per nm², at a grafted M–OH: SiMe₃(NMe₂) binds at O–H and loses NMe₂ as HNMe₂", "what_changes": "the hydroxide or amide that is grafted beneath", "here": "Sn(OH)₃"}], "method": {"slab": "The slab was cut from the bulk crystal, with two sheets of tetrahedra. Its lowest layers are held at the bulk's places, and their cut bonds are capped with H. Its top was annealed with the learned potential PET-MAD-S 1.6, and r²SCAN+rVV10 then chose among several forms. The cell has r²SCAN+rVV10's own lattice constants. For this record DFT relaxed all but the 40 held atoms of the slab's 118 (SnSi₃₂H₁₈O₆₇), in a periodic cell of 12.86 by 12.86 Å at 99° (1.63 nm²) that is 27.5 Å high. Any DFT that went into making the slab beforehand, as for its lattice constants, was done in our DFT code, another plane-wave PAW code.", "dft": "Plane-wave PAW DFT in VASP 6.6.1, with a cutoff of 500 eV, the Γ point alone, Gaussian smearing of 0.01 eV and a dipole correction. Each gas is one molecule in a box, at the same cutoff. The PAW datasets are VASP's C_GW_new, H_GW, N_GW_new, O_GW_new, Si and Sn_d, whose projectors are applied in real space on slabs. Structures were converged on r²SCAN+rVV10's own forces, to 0.03 eV/Å unless a doubt says otherwise, by our optimiser, in which a learned potential only chooses the next point. Each energy is then a single point from a fresh start, with its total moment held at a whole number. Where a closed shell on a slab had orbitals that polarise easily, or a narrow gap, a start with opposed moments was tried too, and a triplet if that won, if the gap was narrow or, in r²SCAN+rVV10, if one atom had filled and empty levels close together. A molecule with a small gap was tried at other total moments. Other methods began from r²SCAN+rVV10's moments, and on a slab kept an open shell's total. The lowest state is given, and that search can miss a lower one. The values in HSE06-D3(BJ), rev-vdW-DF2 and RPBE are such single points on r²SCAN+rVV10's structures, and not those methods' own minima or saddles. RPBE has no dispersion term, so can put a state that dispersion binds, as it does a large adsorbed molecule, far too high. Short launches in RPBE start each run, seed its spins, and print the charges of r²SCAN+rVV10's orbitals, which they then hold still. Their energies and forces, of which VASP can warn, aren't used.", "search": "Paths were searched with the potential PET-MAD (PET-MAD-S 1.6, learned from r²SCAN without spin), with D3(BJ) added. From 6 choices of reacting atoms it relaxed 299 poses with the bonds half made, tried to climb from 46 of them to saddles, and drove the bonds from 20 other starts, and found 31 paths, repeats included. The choices were of these sorts: at an OH bonded to one Sn, with that group's own hydrogen; at an OH bonded to one Sn, whose proton is passed on by an OH bonded to one Si and one Sn; at an OH bonded to one Sn, whose proton is passed on by an OH bonded to one Sn; at an OH bonded to one Sn, whose proton is passed on by an OH bonded to one Si. A second learned potential made 170 further searches for saddles and relaxed 200 poses of the adsorbed gas. 5 of the lowest paths were then tried in DFT. The record gives one that runs downhill from the gas if there is one, and otherwise the lowest, preferring those without side reactions. Each saddle has a negative curvature in DFT, and was followed down on both sides. A lower path, or another reaction altogether, may exist. Any barrier between the gas and the path's start wasn't searched for in DFT.", "zero_point_terms": "They are harmonic, from the vibrations of 10 atoms at and around the reacting bonds, with all the others held. Each is for r²SCAN+rVV10's own states, and needn't suit a method whose value is between others. None is given for a value whose free molecule isn't wholly among those atoms. DFT's are from central differences of 0.03 Å, which soften the turning of an X–H, so that a free H₂'s or HF's reads up to about 200i cm⁻¹. "}, "known_errors": ["This sort of step missed our check against measurements. Against 4 measured apparent activation energies, of silanes with silica's OH and of water with Al–CH₃, with zero-point terms added, r²SCAN+rVV10 was off by 0.27 eV on average (31% of their mean size), and too low in 2. On the same structures the error was 0.26 eV (30%) in HSE06-D3(BJ), 0.28 eV (33%) in rev-vdW-DF2, 0.48 eV (56%) in RPBE. Of 5 differences over 0.3 eV between those cases, r²SCAN+rVV10 had the right sign in 3, and was off by 0.45 eV (55%) on average. One reference was measured in supercritical CO₂, and one is our slope through two measured rates. No barrier of a metal precursor, or on a nitride, was checked. As a rough test of energies, one molecule's ligand exchanges in r²SCAN+rVV10 released this share of a whole cycle's measured heat, which includes the film's condensation: 72% for Al₂O₃. These checks, and any counts of repeated searches, are from calculations in our DFT code, another code. On our DFT code's structures for 81 cases, VASP's barriers and energies differed from that code's by a mean 0.016 eV in r²SCAN+rVV10 (1.4% of their mean size), by 0.009 eV or less in HSE06-D3(BJ) and RPBE (under 1%), and by 0.031 eV in rev-vdW-DF2 (3%). In the 38 quickest of 64 cases that were repeated whole, r²SCAN+rVV10's values differed by a median 0.013 eV (1%). But three of those searches ended with another path or site, and had values up to fourfold, or 1.5 eV, apart.", "In 97 random steps of this kind, searched with one potential, a second search with twice the tries found a path more than 0.1 eV lower, or one with no barrier, in 16, where barriers averaged 0.9 eV. Three slower ones hadn't ended, and neither search can find a mechanism that wasn't among its routes.", "In our DFT code, a finer k-mesh moved barriers and reaction energies by under 0.01 eV on average (under 1%), and by 0.17 eV at most.", "Energies are electronic ones, extrapolated to no smearing, with no zero-point, thermal or entropy terms and no spin–orbit coupling. They hold for this slab and coverage, and the slab's size wasn't varied for this case."], "doubts": ["Some of these results are doubtful; see the notes after them."], "reacting_bonds": {"site_and_mechanism": "at an OH bonded to one Sn, with that group's own hydrogen", "bonds_to_form": ["H113–N133", "Si119–O111"], "bonds_to_break": ["O111–H113"], "bonds_free_to_break_or_stay": ["Si119–N133"]}, "outcome": "One saddle was found on the path.", "values": [{"quantity": "barrier, for a later part of the step"}, {"quantity": "saddle's energy from the gas, for a later part of the step"}, {"quantity": "reverse barrier, for a part of the step"}, {"quantity": "adsorption energy"}, {"quantity": "reaction energy"}, {"quantity": "reaction energy before anything leaves"}, {"quantity": "desorption energy of what leaves", "definition": "The energy of the products apart less that of the path's end. It includes the surface's relaxation afterwards, and no barrier to it was searched for.", "eV": {"r²SCAN+rVV10": 0.33, "HSE06-D3(BJ)": 0.31, "rev-vdW-DF2": 0.29, "RPBE": -0.32}, "agreement": "The slab's 3 methods with dispersion agree on the sign, and span 0.04 eV, or 12% of r²SCAN+rVV10's value. RPBE, without dispersion, has the opposite sign to r²SCAN+rVV10."}], "notes": ["A separate search over sites and conformers found no product of this equation alone that lies more than 0.05 eV below this path's.", "No rate is given, since the barrier or the vibrations that were calculated don't support one.", "HSE06-D3(BJ)'s exact exchange is on VASP's coarser grid (PRECFOCK = Fast). "], "states": {"about": "All of these are r²SCAN+rVV10's, unless a key names another method. An atom's number is its place in the cell, and a bonded neighbour is any atom within about 1.3 times the sum of the covalent radii, which at a saddle can be a mere contact. Energies count from the surface before the step, with any arriving gas far away. An imaginary wavenumber is from DFT's curvature along a direction that the optimiser's model gave, so its size is roughly a lower limit. Stiff vibrations are the harmonic ones above 1300 cm⁻¹, of the atoms around the reacting bonds alone. A slab's gap and edges are those of the whole thin slab at its k-points, surface states and underside included, so they aren't the material's own. Where a molecule has no bound empty level, its LUMO is a state of its box. The dipole is the whole cell's, and is positive where its positive end is on top. Bader's charges are from VASP's smooth valence density, in basins that critic2 found, and in tests lay up to 0.23 e from those of our DFT code (about 6% of Si's, and 10% of H's). ", "in_order": [{"state": "the surface before the step", "is": "a minimum", "lengths_Å": {"O111–H113": 0.97}, "stiff_vibrations_per_cm": [3760], "bonded_neighbours_Å": {"O111": "H113 0.97, H112 1.00, Sn110 2.21", "H113": "O111 0.97"}, "bader_charges_e": {"O111": -1.31, "H113": 0.69}, "gap_eV": {"r²SCAN+rVV10": 5.46, "HSE06-D3(BJ)": 6.63}, "band_edges_from_the_vacuum_eV": {"r²SCAN+rVV10": {"highest_filled": -7.77, "lowest_empty": -2.31}, "HSE06-D3(BJ)": {"highest_filled": -8.71, "lowest_empty": -2.07}}, "dipole_e_Å": 0.18}, {"state": "the arriving gas", "is": "a molecule of SiC₅H₁₅N", "lengths_Å": {"Si119–N133": 1.73}, "bonded_neighbours_Å": {"Si119": "N133 1.73, C120 1.87, C124 1.87, C128 1.88", "N133": "C132 1.45, C134 1.45, Si119 1.73"}, "bader_charges_e": {"Si119": 2.87, "N133": -1.52}, "homo_lumo_gap_eV": {"r²SCAN+rVV10": 4.74, "HSE06-D3(BJ)": 5.12}}, {"state": "the adsorbed complex", "is": "a minimum off the path, the lowest that was found with the gas whole, which may lie at another site", "energy_eV": -0.43, "lengths_Å": {"Si119–N133": 1.79, "N133–H113": 1.58, "Si119–H113": 2.71}, "stiff_vibrations_per_cm": [1342, 2308], "bonded_neighbours_Å": {"H113": "O111 1.05", "Si119": "N133 1.79, C124 1.86, C128 1.86, C120 1.87", "N133": "C134 1.47, C132 1.47, Si119 1.79"}, "bader_charges_e": {"H113": 0.64, "Si119": 2.83, "N133": -1.47, "sum over the atoms from the gas": 0.12}, "gap_eV": {"r²SCAN+rVV10": 3.52, "HSE06-D3(BJ)": 4.48}, "dipole_e_Å": 0.38, "other_bonds_since_the_reactants": "O97–H112 and O103–H107 formed, and O97–H107, O103–Sn110 and O111–H112 parted"}, {"state": "the path's start", "is": "a minimum", "energy_eV": -1.14, "lengths_Å": {"H113–N133": 1.06, "Si119–O111": 3.25, "O111–H113": 2.4, "Si119–N133": 1.87}, "stiff_vibrations_per_cm": [1374, 1497, 2849], "bonded_neighbours_Å": {"O111": "H112 0.97, Sn110 1.98", "H113": "N133 1.06", "Si119": "C120 1.85, C124 1.85, C128 1.86, N133 1.87", "N133": "H113 1.06, C134 1.48, C132 1.49, Si119 1.87"}, "bader_charges_e": {"O111": -1.29, "H113": 0.58, "Si119": 2.81, "N133": -1.45, "sum over the atoms from the gas": 0.31}, "gap_eV": {"r²SCAN+rVV10": 5.29, "HSE06-D3(BJ)": 6.36}, "dipole_e_Å": 0.87}, {"state": "the saddle", "is": "a saddle", "energy_eV": -0.46, "lengths_Å": {"H113–N133": 1.03, "Si119–O111": 1.93, "O111–H113": 2.36, "Si119–N133": 2.12}, "angles_deg": {"O111–H113–N133": 86, "Si119–N133–H113": 99, "H113–O111–Si119": 71, "N133–Si119–O111": 76}, "stiff_vibrations_per_cm": [1303, 1495, 3304], "bonded_neighbours_Å": {"O111": "H112 0.98, Si119 1.93, Sn110 2.09", "H113": "N133 1.03", "Si119": "C120 1.87, C128 1.91, C124 1.91, O111 1.93, N133 2.12", "N133": "H113 1.03, C134 1.48, C132 1.48, Si119 2.12"}, "bader_charges_e": {"O111": -1.39, "H113": 0.51, "Si119": 2.84, "N133": -1.3}, "gap_eV": {"r²SCAN+rVV10": 4.12, "HSE06-D3(BJ)": 5.01}, "dipole_e_Å": 0.35}, {"state": "the path's end", "is": "a minimum", "energy_eV": -1.18, "lengths_Å": {"H113–N133": 1.01, "Si119–O111": 1.74, "O111–H113": 4.03, "Si119–N133": 4.39}, "stiff_vibrations_per_cm": [1469, 3488], "bonded_neighbours_Å": {"O111": "H112 0.99, Si119 1.74, Sn110 2.17", "H113": "N133 1.01", "Si119": "O111 1.74, C128 1.85, C124 1.86, C120 1.86", "N133": "H113 1.01, C132 1.45, C134 1.45"}, "bader_charges_e": {"O111": -1.45, "H113": 0.44, "Si119": 2.86, "N133": -1.19}, "gap_eV": {"r²SCAN+rVV10": 2.99, "HSE06-D3(BJ)": 3.99}, "dipole_e_Å": 0.14}, {"state": "the surface after the step", "is": "a minimum", "lengths_Å": {"Si119–O111": 1.73}, "bonded_neighbours_Å": {"O111": "H112 0.99, Si119 1.73, Sn110 2.18", "Si119": "O111 1.73, C128 1.85, C124 1.85, C120 1.86"}, "bader_charges_e": {"O111": -1.45, "Si119": 2.88}, "gap_eV": {"r²SCAN+rVV10": 5.23, "HSE06-D3(BJ)": 6.17}, "band_edges_from_the_vacuum_eV": {"r²SCAN+rVV10": {"highest_filled": -7.45, "lowest_empty": -2.22}, "HSE06-D3(BJ)": {"highest_filled": -8.12, "lowest_empty": -1.95}}, "dipole_e_Å": 0.15}, {"state": "the leaving gas", "is": "a molecule of C₂H₇N", "lengths_Å": {"H113–N133": 1.01}, "stiff_vibrations_per_cm": [1473, 3494], "bonded_neighbours_Å": {"H113": "N133 1.01", "N133": "H113 1.01, C134 1.45, C132 1.45"}, "bader_charges_e": {"H113": 0.4, "N133": -1.14}, "homo_lumo_gap_eV": {"r²SCAN+rVV10": 5.13, "HSE06-D3(BJ)": 5.61}}]}, "structures": {"about": "Positions in Å of the reacting groups and the atoms that hold them, with the vacuum along +z. The slab is periodic in its plane, so two bonded atoms may be printed a cell apart. The minima and saddles are r²SCAN+rVV10's.", "the path's start": "Sn110 2.92 11.41 15.15; O111 3.31 9.50 15.50; H112 3.99 9.15 14.90; H113 1.28 9.64 16.78; Si119 1.75 7.33 17.36; C120 2.44 6.44 15.91; H121 3.12 7.06 15.32; H122 3.01 5.58 16.28; H123 1.66 6.05 15.25; C124 2.99 8.11 18.49; H125 3.58 8.84 17.92; H126 3.67 7.35 18.87; H127 2.53 8.61 19.34; C128 0.58 6.20 18.28; H129 0.16 6.64 19.18; H130 1.14 5.31 18.57; H131 -0.24 5.86 17.64; C132 0.12 8.59 15.44; N133 0.68 8.77 16.80; C134 -0.40 9.11 17.76; H135 0.95 8.50 14.74; H136 -0.48 9.46 15.17; H137 -0.49 7.69 15.41; H138 0.03 9.24 18.76; H139 -1.15 8.32 17.78; H140 -0.85 10.05 17.45", "the saddle": "Sn110 2.97 11.50 15.12; O111 3.23 9.44 15.36; H112 3.93 9.11 14.77; H113 1.38 9.81 16.78; Si119 3.37 8.30 16.92; C120 3.28 6.63 16.08; H121 3.08 6.68 15.01; H122 4.23 6.11 16.21; H123 2.50 6.00 16.53; C124 5.17 8.94 17.07; H125 5.66 9.23 16.14; H126 5.79 8.18 17.56; H127 5.18 9.82 17.73; C128 3.21 7.98 18.79; H129 3.10 8.91 19.37; H130 4.16 7.54 19.11; H131 2.41 7.30 19.09; C132 0.62 8.28 15.64; N133 1.31 8.79 16.84; C134 0.45 8.54 18.02; H135 1.22 8.48 14.76; H136 -0.36 8.76 15.52; H137 0.48 7.20 15.73; H138 0.87 9.03 18.90; H139 0.38 7.47 18.20; H140 -0.55 8.93 17.83", "the path's end": "Sn110 3.00 11.47 15.16; O111 3.25 9.31 15.27; H112 3.94 8.99 14.63; H113 -0.47 10.83 15.02; Si119 3.10 8.18 16.58; C120 2.74 6.55 15.76; H121 3.50 6.26 15.03; H122 2.70 5.77 16.52; H123 1.77 6.56 15.25; C124 4.75 8.16 17.43; H125 5.55 7.81 16.76; H126 4.72 7.49 18.29; H127 5.00 9.16 17.78; C128 1.72 8.69 17.69; H129 0.98 9.34 17.19; H130 2.10 9.25 18.55; H131 1.19 7.80 18.05; C132 -0.67 8.83 15.26; N133 -0.72 10.19 15.76; C134 -2.02 10.53 16.32; H135 0.30 8.64 14.79; H136 -1.45 8.60 14.51; H137 -0.79 8.12 16.09; H138 -2.04 11.58 16.60; H139 -2.19 9.94 17.23; H140 -2.86 10.34 15.63"}, "notes_on_the_results": {"doubts": ["The search met a form of the surface 0.58 eV below the one that it began from, and energies count from the lower. A state that doesn't share that form may be too high by about as much.", "At the path's start O111–H113 parted already. No saddle was located for that, and one may lie higher.", "By the adsorbed complex, O97–H107 and O111–H112 parted too. The equation doesn't show that, and the energies include it.", "One of the potential's lowest adsorbed complexes reacted as DFT relaxed it, by this step or another, so there may be a way with no barrier, or a deeper well before the saddle.", "The barrier counts from the path's start, in which a bond has already changed, and which lies 0.70 eV below the whole adsorbed gas."]}, "run_times": ["search for the lowest product with the learned potential PET-MAD and D3(BJ), 5 runs (117 to 140 atoms): 303 to 553 s each on 16 vCPUs (AMD EPYC, Intel Xeon).", "first guesses at the step's saddles with the learned potential PET-MAD and D3(BJ), 5 runs (117 to 140 atoms): 368 to 671 s each on 16 vCPUs (AMD EPYC, Intel Xeon).", "relaxations with a learned potential, and not DFT, 6 runs (115 to 140 atoms): 22 to 45 s each on one shared H100.", "checks of the proposed structures with the learned potential PET-MAD and D3(BJ), 6 runs (117 to 140 atoms): 37 to 467 s each on 8 vCPUs (AMD EPYC).", "r²SCAN+rVV10 relaxation in VASP, with the learned potential PET-MAD choosing the steps, 31 runs (112 to 140 atoms): 255 to 1,548 s each on 32 vCPUs (AMD EPYC, Intel Xeon).", "r²SCAN+rVV10 single point in VASP, after a rough start in RPBE, 34 runs (112 to 140 atoms): 184 to 1,019 s each on 32 vCPUs (AMD EPYC, Intel Xeon).", "r²SCAN+rVV10 relaxation of a molecule in VASP, with the learned potential PET-MAD choosing the steps, 5 runs (3 to 22 atoms): 92 to 1,838 s each on 8 vCPUs (AMD EPYC, Intel Xeon).", "r²SCAN+rVV10 single point of a molecule in VASP, after a rough start in RPBE, 5 runs (3 to 22 atoms): 86 to 244 s each on 8 vCPUs (AMD EPYC, Intel Xeon).", "search for the step's paths with the learned potential PET-MAD and D3(BJ) (140 atoms): 9,978 s on 16 vCPUs (AMD EPYC).", "searches for saddles and their ends with a learned potential, and not DFT, 3 runs (140 atoms): 60 to 757 s each on one shared H100.", "turning groups about their bonds, with no energies: 4 s on 4 vCPUs (AMD EPYC).", "r²SCAN+rVV10 search for saddles and their ends in VASP, with the learned potential PET-MAD choosing the steps (140 atoms): 16,448 s on 32 vCPUs (AMD EPYC).", "rev-vdW-DF2 single point of a molecule in VASP, after a rough start in RPBE, 2 runs (10 to 22 atoms): 59 to 774 s each on 8 vCPUs (AMD EPYC).", "RPBE single point of a molecule in VASP, after a rough start in RPBE, 2 runs (10 to 22 atoms): 37 to 470 s each on 8 vCPUs (AMD EPYC).", "HSE06-D3(BJ) single point of a molecule in VASP, after a rough start in RPBE, 2 runs (10 to 22 atoms): 42 to 211 s each on 8 vCPUs (AMD EPYC).", "rev-vdW-DF2 single point in VASP, after a rough start in RPBE, 6 runs (118 to 140 atoms): 170 to 802 s each on 16 vCPUs (AMD EPYC, Intel Xeon).", "RPBE single point in VASP, after a rough start in RPBE, 6 runs (118 to 140 atoms): 211 to 332 s each on 16 vCPUs (AMD EPYC, Intel Xeon).", "HSE06-D3(BJ) single point in VASP, after a rough start in RPBE, 6 runs (118 to 140 atoms): 435 to 790 s each on 32 vCPUs (AMD EPYC, Intel Xeon).", "r²SCAN+rVV10 force constants by finite differences in VASP, 6 runs (118 to 140 atoms): 2,131 to 11,529 s each on 32 vCPUs (AMD EPYC, Intel Xeon).", "r²SCAN+rVV10 force constants by finite differences in VASP, 2 runs (10 to 22 atoms): 859 to 4,132 s each on 8 vCPUs (AMD EPYC)."]}